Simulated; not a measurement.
{"material": "amorphous ZnSnO₃", "defect": "interstitial F", "method": "These results are calculated by density functional theory, in the hybrid HSE06 unless a key names another functional. The film is modelled by 6 periodic cells, with no surface, which were chosen from 8 for a low energy and a wide gap. First the learned potential PET-MAD-S 1.6 quenched them from the melt at about 60 K/ps, with springs to keep hot anions from pairing. r²SCAN then aged each by keeping whichever of over 100 local disturbances lowered it, and r²SCAN+rVV10 relaxed it to zero stress. Plain r²SCAN then relaxed its atoms once more. Each site is a random hollow of a cell. The film only relaxes about the defect, and isn't melted or annealed with it, so an impurity that was there during growth may be bonded otherwise. The search can move the defect by a bond or more, and to another place at each charge. Our plane-wave PAW DFT code relaxed each charge at fixed volume and spin, first in r²SCAN (500 eV) from distorted starts and from the neighbouring charges' structures, and then in HSE06 (450 eV) from the best of those, at the k-point (¼, ¼, ¼), with Γ too for the band edges. Spin–orbit coupling and zero-point motion are left out. Charged cells have Kumagai and Oba's correction, and vertical levels that of Gake et al., both in our own code, with the film's dielectric constants from perturbation theory in r²SCAN, at Γ in one to three of its cells.", "known_error": "In our tests, mostly on vacancies, H and main-group guests in oxides and nitrides, a site's thermodynamic level in HSE06 moved by 0.05 eV in VASP at the same structures (root mean square), by 0.2 in a cell four times as large, and by 0.2 with 60% more starts, which moved a mean of six sites by 0.1. Most hardly moved, and a few by 1 eV or more. Those starts moved HSE06's vertical levels by 0.4 eV, and formation energies in both HSE06 and r²SCAN by 0.2, apart from two sites in Si₃N₄. Where we compared them, HSE06's gaps of such cells lay from about 1.5 eV under measured ones (SiO₂ and AlN) to about 1 over (Nb₂O₅), so whether a level near an edge is in a real film's gap isn't settled.", "check_against_measurements": "In HSE06, eleven vertical levels in amorphous oxides were 0.9 eV from measured absorption, photoemission and detrapping energies (root mean square), which misses our bar of 0.6, though an absorption also has the attraction that these leave out. The error in a change was 1.2 eV, against 2.1 for predicting none. HSE06's thermodynamic levels in two silicate glasses failed against redox potentials in melts: under 80% of pairs were in order, and changes were worse than predicting none. A melt compensates each charge and these cells don't, and the errors follow the defect's charge, by about 1 eV for each unit.", "definitions": "A level is the Fermi level at which two relaxed charges are equal in energy, whatever barrier lies between them. A vertical level keeps the atoms of its first charge, and has no attraction between electron and hole. Each method's edges are its own highest filled and lowest empty levels of the same cell with nothing added. They can be tail states, and they and the film's own traps can lie on the miscoordinated atoms that a fast quench leaves. U is the level at which a charge gains an electron less that at which it loses one. It is given only at sites where every carrier is on or beside the defect, so its mean needn't be the difference of the mean levels. A carrier counts as spread if under about half of it lies in a sphere of 15 atoms' volume. So small a cell can't hold a shallow, hydrogen-like state. A state with no unpaired electron is spin-restricted. Each method has its own state of each charge, which is the lowest that it found, except that one with a spread carrier has to be 0.7 eV lower to count, and one with a carrier trapped elsewhere 0.5 eV. Charges that weren't tried can be lower, as the film itself can trap further carriers. A bond is any contact within 0.45 Å of the covalent radii's sum that no third atom bridges at over 80°. Formation energies have the Fermi level at the method's own valence edge, and exchange atoms with F₂ molecules. They leave out what the glass itself gained, where undoing the defect shows a gain. An atom's spin or share is that in its Voronoi cell.", "charges_tried": ["0", "−1"], "site": "6 of 6", "place_angstrom": [8.1, 2.54, 9.92], "the_host_cells_atoms_by_number_of_bonds_in_r2scan": {"O": {"3": 43, "4": 20}, "Sn": {"5": 6, "6": 15}, "Zn": {"4": 16, "5": 5}}, "structure_before_relaxing_made_from_the_r2scan_host": {"lattice_angstrom": [[10.931, -0.06, -0.038], [-0.057, 10.764, -0.009], [-0.039, -0.009, 11.216]], "positions_angstrom": {"O1": [8.85, 0.82, 0.41], "O2": [0.03, 9.98, 2.48], "O3": [3.78, 0.92, 6.0], "O4": [9.13, 6.54, 5.35], "O5": [6.94, 2.47, 2.72], "O6": [0.09, 7.4, 3.5], "O7": [7.5, 9.18, 10.05], "O8": [3.66, 3.14, 4.32], "O9": [6.67, 7.82, 4.94], "O10": [1.49, 5.23, 7.82], "O11": [2.49, 6.38, 4.69], "O12": [9.9, 8.09, 0.79], "O13": [5.19, 1.1, 9.05], "O14": [1.04, 8.43, 9.97], "O15": [1.39, 2.72, 6.97], "O16": [0.16, 9.62, 6.33], "O17": [8.4, 1.33, 8.66], "O18": [10.15, 7.43, 7.9], "O19": [6.67, 2.05, 6.4], "O20": [10.23, 5.59, 9.91], "O21": [7.55, 6.45, 10.49], "O22": [5.57, 5.61, 3.37], "O23": [9.93, 2.51, 2.31], "O24": [7.69, 4.59, 1.11], "O25": [5.06, 8.12, 0.39], "O26": [9.46, 3.15, 10.82], "O27": [7.79, 9.44, 2.19], "O28": [5.07, 5.14, 11.92], "O29": [5.25, 8.93, 8.5], "O30": [4.6, 8.67, 2.99], "O31": [5.09, 5.97, 9.47], "O32": [0.3, 4.28, 4.61], "O33": [3.5, 3.14, 10.13], "O34": [3.05, 5.8, 2.16], "O35": [7.09, 6.81, 7.83], "O36": [1.99, 7.91, 7.73], "O37": [4.65, 6.7, 6.61], "O38": [9.16, 1.73, 5.3], "O39": [0.8, 2.66, 9.71], "O40": [2.32, 9.14, 4.65], "O41": [3.38, 0.27, -0.01], "O42": [0.52, 0.4, 0.07], "O43": [6.07, 10.71, 4.37], "O44": [2.33, 0.14, 8.51], "O45": [4.39, 9.18, 6.18], "O46": [8.46, 4.35, 4.12], "O47": [1.25, 1.35, 3.98], "O48": [6.56, 2.66, 10.96], "O49": [4.16, 3.8, 7.36], "O50": [7.84, 9.45, 6.82], "O51": [10.45, 5.29, 1.55], "O52": [6.58, 4.74, 5.91], "O53": [3.79, 0.43, 2.8], "O54": [4.28, 2.77, 1.44], "O55": [10.21, 10.38, 8.95], "O56": [8.44, 6.71, 2.8], "O57": [9.21, 9.49, 4.53], "O58": [6.89, 4.1, 8.69], "O59": [9.34, 4.28, 7.21], "O60": [1.84, 5.34, 10.55], "O61": [5.78, 0.16, 0.94], "O62": [2.3, 8.64, 1.45], "O63": [1.64, 3.3, 1.23], "Sn64": [4.01, 10.29, 4.56], "Sn65": [5.57, 5.25, 7.63], "Sn66": [2.43, 3.54, 8.43], "Sn67": [6.09, 7.77, 9.91], "Sn68": [9.93, 1.39, 9.9], "Sn69": [8.26, 2.65, 1.21], "Sn70": [8.15, 3.34, 5.93], "Sn71": [9.49, 8.31, 6.16], "Sn72": [0.61, 9.2, 0.56], "Sn73": [0.19, 4.24, 11.27], "Sn74": [0.83, 6.62, 9.08], "Sn75": [0.87, 9.58, 8.2], "Sn76": [7.26, 6.0, 4.41], "Sn77": [6.1, 8.25, 6.81], "Sn78": [6.52, 4.71, 10.6], "Sn79": [9.45, 8.53, 2.76], "Sn80": [2.96, 7.67, 6.04], "Sn81": [4.05, 9.67, 1.27], "Sn82": [3.22, 4.43, 0.62], "Sn83": [4.84, 1.62, 10.95], "Sn84": [10.13, 5.52, 3.56], "Zn85": [8.95, 6.29, 0.67], "Zn86": [6.49, 8.99, 3.42], "Zn87": [2.28, 2.12, 5.45], "Zn88": [10.54, 2.41, 4.13], "Zn89": [4.13, 10.63, 7.94], "Zn90": [0.66, 10.25, 4.46], "Zn91": [6.7, 2.13, 8.45], "Zn92": [7.51, 10.12, 0.45], "Zn93": [8.22, 10.15, 8.62], "Zn94": [5.88, 4.02, 2.28], "Zn95": [1.99, 7.36, 3.0], "Zn96": [-0.34, 0.94, 1.79], "Zn97": [8.82, 5.83, 8.37], "Zn98": [3.6, 5.01, 3.98], "Zn99": [4.89, 2.59, 5.84], "Zn100": [4.8, 6.81, 1.9], "Zn101": [5.79, 1.03, 2.75], "Zn102": [7.88, 0.27, 5.33], "Zn103": [1.96, 1.11, 10.2], "Zn104": [0.22, 4.29, 6.56], "Zn105": [2.72, 2.17, 2.69], "F106": [8.1, 2.54, 9.92]}}, "gap_in_hse06_ev": 2.66, "gap_in_r2scan_ev": 1.42, "levels": [{"charges": "0/−1", "above_valence_edge_in_hse06_ev": 0.79, "below_conduction_edge_in_hse06_ev": 1.87, "above_valence_edge_in_r2scan_ev": -0.08, "notes_on_hse06": ["Here the spin changes on the atoms beside the F, and hardly on the F itself."]}], "vertical_levels": [{"from_charge": "0", "to_charge": "−1", "above_valence_edge_in_hse06_ev": 2.38, "below_conduction_edge_in_hse06_ev": 0.28}], "gained_by_the_glass_itself_in_hse06_ev": 0.42, "gained_by_the_glass_itself_in_r2scan_ev": 0.37, "states_in_hse06": [{"charge": "0", "unpaired_electrons": 1, "carriers": "on or beside the defect", "lowest_of_the_charges_tried_at_fermi_levels": "below 0.79 eV", "formation_energy_in_hse06_ev": -1.01, "formation_energy_in_r2scan_ev": -1.29, "bonds_of_the_added_F": "Zn at 1.96, Sn at 2.05 Å", "atoms_with_most_spin": [{"atom": "O20", "spin": 0.92, "from_the_added_atom_angstrom": 2.5, "bonds": "Zn at 2.03, Sn at 2.13 Å"}], "other_minima": [{"uncorrected_energy_over_this_in_hse06_ev": 0.11, "unpaired_electrons": 1, "carriers": "some trapped elsewhere in the film"}], "unpaired_electrons_tried_in_either_method": [1], "starts": {"HSE06": 2, "r²SCAN": 33}, "largest_force_ev_per_angstrom": 0.013, "relaxed_positions_of_atoms_that_moved_over_0.15_angstrom": {"O1": [8.67, 0.72, 0.63], "O7": [7.57, 9.08, 9.91], "O10": [2.49, 5.44, 8.33], "O13": [4.96, 1.22, 9.01], "O15": [1.64, 3.0, 6.93], "O16": [0.05, 9.64, 6.06], "O17": [8.19, 1.43, 8.86], "O18": [9.8, 8.35, 8.0], "O20": [10.13, 6.16, 10.03], "O21": [7.42, 6.58, 10.69], "O23": [10.1, 2.59, 1.95], "O24": [7.79, 4.52, 0.98], "O25": [4.91, 8.14, 0.35], "O26": [9.64, 3.2, 10.61], "O27": [7.62, 9.0, 1.94], "O29": [5.12, 9.0, 8.55], "O33": [3.67, 3.32, 10.25], "O35": [7.03, 7.01, 8.0], "O36": [1.73, 7.86, 7.58], "O38": [9.09, 1.7, 4.99], "O39": [1.04, 2.64, 9.52], "O42": [0.5, 0.1, -0.01], "O44": [2.22, -0.07, 8.38], "O49": [4.43, 3.68, 7.4], "O50": [7.67, 9.66, 6.79], "O51": [10.46, 5.32, 1.75], "O52": [6.79, 4.77, 6.07], "O55": [10.33, 10.98, 8.52], "O57": [8.8, 9.46, 4.37], "O59": [9.64, 3.38, 7.29], "O60": [1.55, 5.24, 10.92], "O63": [1.81, 3.19, 1.4], "Sn66": [2.71, 3.51, 8.49], "Sn67": [5.93, 7.81, 9.92], "Sn68": [10.02, 2.17, 8.87], "Sn69": [8.2, 2.57, 0.99], "Sn71": [9.29, 8.5, 6.05], "Sn72": [0.65, 9.03, 0.56], "Sn73": [0.15, 3.96, 11.84], "Sn74": [1.14, 6.48, 9.23], "Sn75": [0.62, 9.54, 8.02], "Sn84": [10.14, 5.63, 3.74], "Zn85": [8.83, 6.22, 0.92], "Zn88": [10.53, 2.4, 3.9], "Zn90": [0.74, 10.23, 4.32], "Zn91": [6.51, 2.2, 8.43], "Zn93": [8.39, 10.31, 8.62], "Zn96": [-0.49, 0.8, 1.47], "Zn97": [8.68, 7.34, 9.24], "Zn102": [7.73, 0.34, 5.27], "Zn103": [1.76, 0.84, 10.04], "F106": [10.86, 5.73, 7.7]}}, {"charge": "−1", "unpaired_electrons": 0, "lowest_of_the_charges_tried_at_fermi_levels": "above 0.79 eV", "formation_energy_in_hse06_ev": -0.21, "formation_energy_in_r2scan_ev": -1.38, "correction_included_in_hse06_ev": 0.02, "bonds_of_the_added_F": "Zn at 1.93, Sn at 2.12 Å", "unpaired_electrons_tried_in_either_method": [0], "starts": {"HSE06": 1, "r²SCAN": 20}, "largest_force_ev_per_angstrom": 0.035, "relaxed_positions_of_atoms_that_moved_over_0.15_angstrom": {"O1": [8.67, 0.72, 0.72], "O5": [7.05, 2.52, 2.62], "O10": [2.39, 5.44, 8.34], "O13": [5.0, 1.19, 9.01], "O15": [1.62, 3.01, 6.93], "O16": [0.04, 9.64, 6.08], "O17": [8.22, 1.39, 8.77], "O18": [9.74, 8.36, 8.02], "O20": [10.13, 5.91, 9.93], "O21": [7.49, 6.58, 10.56], "O23": [10.12, 2.6, 1.96], "O24": [7.9, 4.56, 0.89], "O26": [9.67, 3.07, 10.62], "O27": [7.6, 8.99, 1.95], "O33": [3.69, 3.32, 10.23], "O35": [7.07, 6.96, 7.9], "O36": [1.77, 7.89, 7.6], "O38": [9.09, 1.69, 5.01], "O39": [1.06, 2.64, 9.52], "O42": [0.54, 0.13, 0.04], "O43": [5.98, 10.77, 4.24], "O44": [2.23, -0.06, 8.37], "O49": [4.4, 3.69, 7.39], "O50": [7.65, 9.66, 6.77], "O51": [10.54, 5.31, 1.7], "O52": [6.77, 4.76, 6.04], "O55": [10.37, 10.95, 8.57], "O57": [8.8, 9.46, 4.36], "O59": [9.66, 3.41, 7.28], "O60": [1.6, 5.21, 10.93], "O63": [1.85, 3.16, 1.38], "Sn66": [2.7, 3.53, 8.49], "Sn68": [10.04, 2.15, 8.84], "Sn69": [8.24, 2.59, 0.98], "Sn71": [9.28, 8.5, 6.05], "Sn72": [0.65, 9.04, 0.54], "Sn73": [0.19, 3.92, 11.78], "Sn74": [0.99, 6.42, 9.26], "Sn75": [0.64, 9.51, 8.04], "Zn85": [9.14, 6.2, 0.54], "Zn88": [10.53, 2.4, 3.91], "Zn90": [0.72, 10.22, 4.32], "Zn91": [6.54, 2.17, 8.42], "Zn93": [8.44, 10.23, 8.65], "Zn96": [-0.49, 0.8, 1.52], "Zn97": [8.79, 6.86, 8.92], "Zn101": [5.76, 1.16, 2.65], "Zn102": [7.72, 0.34, 5.29], "Zn103": [1.76, 0.83, 10.03], "Zn104": [0.34, 4.36, 6.47], "F106": [10.9, 5.91, 7.42]}}]}